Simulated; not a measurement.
{"formula": "Mn15O20Br6", "space_group": "Fm-3m", "property": "band gap and magnetic moments under pressure", "method": {"name": "r²SCAN+U (U = 1.7 eV on Mn), from cells of slightly less and more volume with the shape and atoms relaxed, at 0 K", "program": "dft", "known_error": "In our tests of r²SCAN on nine mostly stiff crystals without moments, the gap's dE/d ln V was on average 1.0 eV from the measured one and its dE/dP 7 meV per GPa, though a soft crystal's error per GPa can be many times that, and those tests say nothing of a magnet's slopes."}, "notes": ["The remaining notes are on the crystal's structure and ground state.", "In our tests on oxides of divalent Mn or Ni, the gap in r²SCAN with a U was mostly too narrow, by up to 1.8 eV.", "r²SCAN+U can choose the wrong magnetic order, or give one to a crystal that really has none."], "caution": "The crystal's structure or ground state is in some doubt; see the notes after the results.", "structure": {"cell": {"a": 13.07}, "sites": [["Mn", "4a", 0, 0, 0], ["Mn", "8c", 0.25, 0.25, 0.25], ["Mn", "48h", 0, 0.1756, 0.1756], ["O", "32f", 0.1002, 0.1002, 0.1002], ["O", "48g", 0.1003, 0.25, 0.25], ["Br", "24e", 0.3019, 0, 0]], "relaxed_in": "r²SCAN+U (U = 1.7 eV on Mn)", "starting_structure": "a calculated one from the Materials Project"}, "values": {"gap_slope_with_pressure_meV_per_GPa": 39.2, "gap_slope_with_log_volume_eV": -5.07, "least_direct_gap_slope_with_log_volume_eV": -5.07, "log_moment_slope_with_log_volume": 0.31, "hydrostatic_bulk_modulus_GPa": 129}, "ground_state": {"method": "r²SCAN+U", "program": "dft", "energy_above_hull_meV_per_atom": 0, "band_gap_eV": 0.54, "magnetic_order": "antiferromagnetic"}, "notes_on_the_results": {"notes": ["With 2% less and more volume (steps of 0.02 in ln V), and the shape and atoms relaxed, in the same magnetic order, the pressure changes by +2.73 and −2.45 GPa, which is a bulk modulus of 129 GPa.", "The r²SCAN+U gap changes by +99 meV when squeezed and by −104 meV when stretched, so dE/d ln V is −5.07 eV and dE/dP is 39.2 meV per GPa.", "The least direct gap changes by +100 meV when squeezed and by −103 meV when stretched, so its dE/d ln V is −5.07 eV and its dE/dP is 39.2 meV per GPa.", "The integral of the spin density's size, which is 1.48 μB per atom, changes by −0.60% when squeezed and by +0.64% when stretched, so d ln m/d ln V is 0.31.", "The remaining notes are on the crystal's structure and ground state.", "In its magnetic order, a distortion shifts atoms by up to 0.01 Å, which is averaged out in the structure that is given."]}, "run_times": {"this_property": ["r²SCAN+U relaxation in a fixed cell, 5 runs (82 atoms, 36 k-points, spin-polarised): from 81 s (2 steps) to 4.4 min (5 steps) on 16 vCPUs (Intel Xeon), summing to 16 min.", "r²SCAN+U single point with band energies, 3 runs (82 atoms, 36 k-points, bands at 21 k-points, spin-polarised): 2.3 to 4.1 min each on 16 vCPUs (Intel Xeon), summing to 9.8 min.", "Together these used 6.8 vCPU-hours."]}}